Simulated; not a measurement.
{"formula": "LaMnSi2", "space_group": "Cmcm", "property": "a calculation that gave no result", "of": {"calculation": "a search for hops in a learned potential", "settings": {"ion": "Si", "by": "interstitial"}}, "method": {"name": "a search for hops in a learned potential, for the crystal as relaxed in r²SCAN", "program": "UPET 0.3.1, and the DFT code"}, "notes": ["The remaining notes are on the crystal's structure and ground state.", "r²SCAN can give a metal moments that are too large, or that the real one lacks, and can choose the wrong order."], "structure": {"cell": {"a": 4.268, "b": 17.694, "c": 4.159}, "sites": [["La", "4c", 0, 0.0995, 0.25], ["Mn", "4c", 0, 0.7508, 0.25], ["Si", "4c", 0, 0.3272, 0.25], ["Si", "4c", 0, 0.4668, 0.25]], "relaxed_in": "r²SCAN", "starting_structure": "a measured one from the Crystallography Open Database"}, "ground_state": {"method": "r²SCAN", "program": "dft", "energy_above_hull_meV_per_atom": 0, "magnetic_order": "antiferromagnetic"}, "notes_on_the_results": {"notes": ["No barrier is given for interstitial Si, since the search in the learned potential failed to reach the saddle of a hop that may decide the barrier. So DFT had no sound path to calculate. The search ran in the learned potential PET-OMat, in a supercell of 128 atoms that repeats every 11.9 Å, with the crystal's lattice held. The interstitial and its saddles were then relaxed again in a cell of 256 atoms (16.6 Å), whose energies are given. The interstitial can rest in several forms. Form A is at (0.28, 0.25, 0.25), with 3 Mn at 2.18 to 2.42 Å and 3 Si at 2.25 to 2.51 Å (1 atom of Mn has moved 1.2 Å). Form B, which is 1.00 eV higher, is at (0.45, 0.72, 0.25), with 4 Mn at 2.24 to 2.37 Å and 1 Si at 2.24 Å. Form C, which is 1.40 eV higher, is at (0.00, 0.11, 0.75), with 1 Mn at 2.33 Å, 4 Si at 2.43 to 2.65 Å and 2 La at 2.66 Å. Energies are counted from the interstitial's lowest form. The interstitial's lowest hops are one from form A to form B, of 1.50 Å, with its saddle at 1.00 eV; one from form B to form B, of 2.92 Å, at 1.01 eV; one from form B to form B, in which 2 atoms move together, by 3.20 and 2.96 Å, at 1.05 eV; one from form A to form A, in which 2 atoms move together, by 4.15 and 1.78 Å, at 1.06 eV; one from form A to form B, of 3.77 Å, at 1.08 eV. Of 40 candidate hops, 24 were followed to a saddle. The search dropped 2 of the 40 beforehand, for lying over about 5 eV halfway or for sliding to another resting place. As the potential relaxes them, without DFT, the hops that it followed to a saddle cross the crystal in the ac plane at 1.01 eV, which is at best an upper limit. That figure doesn't count as a value. Halfway along, and roughly relaxed by the potential in the smaller cell, one hop whose saddle wasn't reached lies at 0.72 eV. The search broke down there, so that is no result. Every barrier, place, length and energy here, but the perfect crystal's, comes from structures that the learned potential relaxed and DFT didn't. Fixed settings of the search for hops, unless a run says otherwise: BFGS relaxes the defect's forms to 0.015 eV/Å or for 150 steps, whichever comes first. Each hop is first relaxed halfway along, in up to 5 of the roomiest ways past the atoms in between. Only hops that may bear on a barrier, and a few more, get a band, by one of those ways. Another way gets one only if its middle lies below that band's top, so a lower way can be missed. A band starts with 5 to 9 images between its ends, and has springs of 1 eV/Å² and the improved tangent. FIRE moves it to 0.3 eV/Å or for 25 steps, and then, with its top image climbing and looser limits for the others, to 0.04 eV/Å or for 80 steps. A band that passes a resting place is split there. A top image that hasn't settled is then moved on its own, by BFGS. A hop is given up if its ends relax to other places, if over 0.12 eV/Å is left on its top image, or if an atom jumps over 2.2 Å between images. In a larger cell BFGS relaxes each form and saddle to 0.01 eV/Å or for 110 steps, with a saddle kept from moving along its unstable mode, or along its band if none is found. It counts as lost there if its fastest atom's distance to one of its 4 nearest neighbours changes by over 0.3 Å. Any band still running 120 minutes into the search is stopped, and so is any relaxation at 180 minutes. Fixed settings of the denser bands in PET-OMat: up to 12 hops that still have no saddle, and may decide the easiest path or the barrier that was asked for, get such bands from two starts, and keep the lower. Those have 7 to 35 images between their ends, whatever number the run has set, and springs of 5 eV/Å². FIRE moves them whole for up to 250 steps, and only then do their top images climb, by BFGS. They are given up 220 minutes into the search, and in this potential the search's other two limits on time are 180 minutes longer than usual. Within one search, any second potential only recalculates the energies, with no atom moved, and its figures aren't given here."]}, "run_times": {"this_calculation": ["The learned potential PET-OMat, relaxations and nudged elastic bands for an interstitial's hops, then single points of the smaller cell in MACE-MPA-0 (129 atoms, at least 24 paths, minima and saddles relaxed again with 257 atoms): 4.7 h on 16 vCPUs (AMD EPYC)."]}}